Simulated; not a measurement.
{"formula": "SmYNBr3", "space_group": "C2/m", "property": "relaxed structure and formation energy", "method": {"name": "r²SCAN+rVV10", "program": "our DFT code", "known_error": "On layered crystals in our tests, it missed measured formation enthalpies by 0.08 eV per atom and volumes by 1.9% on average. Its competing phases and elements may have used any of our builds. Put on one zero, their energies agreed within 0.13 meV per atom in nine of ten, but about one magnetic run in fifty ended in another state."}, "notes": ["A learned potential took the relaxation's first steps, and DFT finished it. No distortion of lower symmetry was looked for, except any that an order of spins or orbitals brings, so the crystal may be unstable against one.", "The hull is built from a list of measured and predicted phases of these elements, in the same method. Most of those were relaxed by a learned potential and then loosely by DFT, which in a few left the potential's cell as it was.", "A label such as Br1 counts that element's sites, in the structure's order.", "Our list of phases has no other structure of this formula, so none was compared.", "Sm is calculated as trivalent, with its 4f electrons held in the core, so their moment and levels are left out. Its PAW file is pslibrary's, regenerated with an added f projector that was set by agreement with VASP.", "Holding 4f in the core leaves false steps in formation energy from one lanthanide to the next. The energy above the hull mostly cancels these steps. A frozen 4f shell overstates the lanthanides' contraction. In our r²SCAN tests against measured cells, insulators' volumes were typically 2% too large with Pr or Nd and 1 to 2% too small with Dy to Tm, against 0.5% too large with Y, La or Lu. Sm's empty 4f level may really lie below the conduction band, and narrow the gap.", "The gap in r²SCAN+rVV10 is usually too narrow, unless a real 4f level lies inside it."], "values": {"formation_energy_eV_per_atom": -2.127, "energy_above_hull_meV_per_atom": 3, "band_gap_eV": 2.08, "gap_is_direct": false, "least_direct_gap_eV": 2.62, "density_g_per_cm3": 5.22, "volume_Å3_per_atom": 26.16, "magnetic_order_without_4f_moments": "none", "dimensions_of_bonding": 2, "is_polar": false, "nearest_neighbours_Å": {"Y–N": 2.23, "Sm–N": 2.36, "Y–Br": 2.9, "Sm–Br": 2.98}, "neighbours": {"Sm": "2 N at 2.36 Å (112° apart) and 5 Br (2 at 2.98, 1 at 3.00 and 2 at 3.05 Å)", "Y": "2 N at 2.23 and 2.24 Å (83° apart), 5 Br (4 at 2.90 and 1 at 3.75 Å) and 1 Y at 3.34 Å", "N": "2 Y at 2.23 and 2.24 Å and 2 Sm at 2.36 Å", "Br1": "2 Y at 2.90 Å and 1 Sm at 2.98 Å", "Br2": "3 Y (2 at 2.90 and 1 at 3.75 Å) and 1 Sm at 2.98 Å", "Br3": "3 Sm (1 at 3.00 and 2 at 3.05 Å)"}, "shortest_distances_of_other_pairs_Å": {"Sm–Y": 3.78, "Sm–Sm": 3.91}, "lowest_mixture_of_other_formulas": [{"formula": "Sm2NBr3", "space_group": "P-1", "share_of_atoms": 0.5, "formation_energy_eV_per_atom": -2.127, "structure_is_by_analogy": true}, {"formula": "Y2NBr3", "space_group": "P-1", "share_of_atoms": 0.5, "formation_energy_eV_per_atom": -2.134, "structure_is_by_analogy": true}], "energy_above_that_mixture_meV_per_atom": 3}, "structure": {"cell": {"a": 16.862, "b": 3.911, "c": 11.082, "beta": 120.78}, "sites": [["Sm", "4i", 0.1348, 0, 0.2871], ["Y", "4i", 0.4191, 0, 0.0442], ["N", "4i", 0.4276, 0, 0.8488], ["Br", "4i", 0.0513, 0, 0.7439], ["Br", "4i", 0.2241, 0, 0.1146], ["Br", "4i", 0.3396, 0, 0.4843]], "relaxed_in": "r²SCAN+rVV10", "before_relaxation": {"source": "a calculated one from the Open Quantum Materials Database", "space_group": "C2/m", "cell": {"a": 18.51, "b": 3.934, "c": 11.741, "beta": 124.77}, "sites": [["Sm", "4i", 0.1362, 0, 0.2853], ["Y", "4i", 0.4265, 0, 0.0399], ["N", "4i", 0.4265, 0, 0.8485], ["Br", "4i", 0.0388, 0, 0.752], ["Br", "4i", 0.2129, 0, 0.1156], ["Br", "4i", 0.3324, 0, 0.4888]]}}, "notes_on_the_results": {"notes": ["Through its 2 N and 5 Br, Sm shares edges with 4 Sm and 4 Y, and a corner with 1 Y. Through its 2 N and 5 Br, Y shares edges with 4 Sm and 5 Y, and a corner with 1 Sm.", "The strongest bonds, judged by their lengths, form layers, and the shortest contact between those is Br–Br at 3.65 Å.", "The formation energy is relative to rhombohedral Sm, hcp Y (ferromagnetic in r²SCAN+rVV10, unlike the real metal; the moments lower that metal by about 40 meV per Y atom), N₂ molecules and solid Br₂.", "No moments survive from a start with parallel spins.", "The band gap is indirect, from the zone-boundary point k = (0.5, 0.5, 0) to the zone-boundary point k = (1, 0, 0). The least direct gap lies at a point near k = (0.69, 0, −0.06). Here k is in the reciprocal axes of the conventional cell."]}, "run_times": {"relaxation_and_ground_state": ["The learned potential PET-OMat, first guess at the structure, which DFT may not use (12 atoms): 14 s on 4 vCPUs (AMD EPYC).", "Our DFT code, r²SCAN+rVV10 single point (12 atoms, 24 k-points, spin-polarised): 35 s on 4 vCPUs (Intel Xeon).", "Our DFT code, r²SCAN+rVV10 relaxation, 3 runs (12 atoms): from 8 s (36 k-points, 4 steps) to 15 s (24 k-points, 8 steps) on 16 vCPUs (Intel Xeon), summing to 33 s.", "Our DFT code, r²SCAN+rVV10 single point with band energies (12 atoms, 36 k-points, bands at 60 k-points): 9 s on 16 vCPUs (Intel Xeon).", "Our DFT code, r²SCAN+rVV10 single point with band energies, 2 runs (12 atoms, 36 k-points): 13 s (bands at 24 k-points) and 13 s (bands at 11 k-points) on 4 vCPUs (Intel Xeon).", "Together these used 16 vCPU-minutes."]}}